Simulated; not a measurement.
{"title": "The resistivity that LiAl's own point defects add", "method": "Plane-wave PAW DFT, at 570 eV with a Fermi–Dirac smearing of 0.1 eV. In a small cell of 64 sites, r²SCAN relaxed each defect from one or more shaken starts with no symmetry, and the lowest end was searched for lower electronic and magnetic states in each functional but LAK, which is run without spin, and only where r²SCAN finds no moment. A moment that gains under 0.01 eV is dropped. That form, and up to two within 0.2 eV of it, were then relaxed with their symmetry held in a large cell of 256 sites at the crystal's own lattice, which chose between them. The resistivity is that of a lone defect in the infinite metal, to all orders in the large cell's self-consistent potential (on 4×4×4 k-points), and is averaged over its equivalent sites and orientations. One at.% is one defect for each 100 of the crystal's atoms. For each self-interstitial (Al and Li), one further start was the lowest form of our separate search, in which a learned potential proposed forms and DFT relaxed them. Its end was ranked in the large cell too, and is taken if it's lower by about 0.02 eV or more. PBEsol, RPBE and LAK take the same structure, scaled to their own volume of the crystal. It's the cold, dilute limit, with no phonons, clusters or Kondo effect, and with no spin–orbit coupling unless that is named.", "our tests": "In our r²SCAN tests on about ten symmetric defects in six good metals, a denser mesh or a smearing of 0.04 eV changed the resistivity by at most 2%, and a cell of half the size by at most 4% (or 5% for one very weak scatterer). On 28 impurities' places, about twice as many fresh starts of the same kinds found nothing lower by more than about 0.01 eV, but other kinds of start often did. The functionals' spread is no bound on the error.", "lab check": "This method passed its lab check on elemental metals. The main method differed from the measured residual resistivities of 67 solutes and vacancies, in 12 elemental metals, by 30% on average, where our limit for passing is 35%. The 6 vacancies were off by a factor of 1.6 on average (5 too high), and the 12 solutes in cobalt by a factor of 1.6 on average (11 too low). The worst was a magnetic solute, too low by a factor of 4.9 in r²SCAN, but within a quarter in three other functionals. The main method differed from 6 less certain values, among them Ru's only two, by a factor of 2.3 on average. We found no measurement for Rh, Ir or a compound.", "host": {"formula": "LiAl", "structure": "B32", "space group": "Fd-3m (227)", "a, b and c in r²SCAN, Å": [6.344, 6.344, 6.344]}, "defects": [{"defect": "Li between the sites", "the added resistivity in the dilute limit, in µΩ·cm per at.%, as a mean over directions": {"r²SCAN": 28.5, "PBEsol": 22.2, "RPBE": 23.2, "LAK": 34.2}, "the methods' range, as % of their mean": 44, "that resistivity from the small cell, in r²SCAN": {"relaxed": 18.9}, "the relaxed defect, in r²SCAN": {"nearest atoms' distances from it, Å (and those of their sites in the perfect crystal)": ["2 Li at 2.10 (1.37)", "6 Al at 2.61 (2.63)"], "largest move of a host atom, Å": 0.73, "swelling of the crystal at a fixed number of sites, Å³, from the stress": 17.8, "Bader charge, e": 0.79, "host atoms' median Bader charges, e": {"Li": 0.85, "Al": -0.85}}, "search": {"starts": 5, "of which ended in this form": 2, "next lowest ends, in r²SCAN": [{"eV higher, in the large cell": 0.0, "nearest atoms": {"Li": 4, "Al": 1}, "shortest distance, Å": 2.1}]}, "doubts": ["Some of these results are doubtful; see the notes after them."], "notes_on_the_results": {"doubts": ["The small cell's value is 34% lower, so the large one's may not have converged.", "A host atom has moved 0.73 Å from its site, so the name says only how the defect began, and the method is less reliable for it.", "Its r²SCAN energy of formation is about 0.3 eV lower than in the small cell, and so may not have converged.", "Another form lies within 0.04 eV, and may be the real one."]}}, {"defect": "Al as an extra atom that has pushed Li off its site", "the added resistivity in the dilute limit, in µΩ·cm per at.%, as a mean over directions": {"r²SCAN": 63.4, "PBEsol": 46.9, "RPBE": 44.4, "LAK": 86.2}, "the methods' range, as % of their mean": 69, "that resistivity from the small cell, in r²SCAN": {"relaxed": 57.5}, "the relaxed defect, in r²SCAN": {"nearest atoms' distances from it, Å (and those of their sites in the perfect crystal)": ["1 Al at 2.68 (2.56)", "1 Li at 2.68 (0.65)", "1 Li at 2.68 (2.10)", "2 Al at 2.73 (2.63)", "1 Al at 2.80 (2.89)", "2 Al at 2.85 (2.83)", "2 Li at 2.85 (3.01)", "1 Li at 2.87 (3.07)", "1 Al at 3.08 (3.40)"], "largest move of a host atom, Å": 3.28, "swelling of the crystal at a fixed number of sites, Å³, from the stress": 24.7}, "search": {"starts": 5, "of which ended in this form": 1, "next lowest ends, in r²SCAN": [{"eV higher, in the large cell": 0.02, "nearest atoms": {"Li": 4, "Al": 6}, "shortest distance, Å": 2.35}, {"eV higher, in the large cell": 0.05, "nearest atoms": {"Li": 4, "Al": 6}, "shortest distance, Å": 2.3}]}, "doubts": ["Some of these results are doubtful; see the notes after them."], "notes_on_the_results": {"doubts": ["A host atom has moved 3.28 Å from its site, so the method is less reliable for it.", "Even the large cell's outer half moves by 0.03 Å (rms), where under 0.01 is usual, so the defect's resistivity and energy may depend on the cell.", "Another form lies within 0.04 eV, and may be the real one."]}}, {"defect": "a vacancy on the Li site", "the added resistivity in the dilute limit, in µΩ·cm per at.%, as a mean over directions": {"r²SCAN": 4.73, "PBEsol": 2.68, "RPBE": 2.59, "LAK": 9.41}, "the methods' range, as % of their mean": 141, "that resistivity from the small cell, in r²SCAN": {"relaxed": 7.09, "with the host's atoms left on their sites": 7.67}, "the relaxed defect, in r²SCAN": {"nearest atoms' distances from the empty site, Å (and those of their sites in the perfect crystal)": ["4 Li at 2.49 (2.75)", "4 Al at 2.68 (2.75)"], "largest move of a host atom, Å": 0.26, "swelling of the crystal at a fixed number of sites, Å³, from the stress": -5.6}, "search": {"starts": 1}, "doubts": ["Some of these results are doubtful; see the notes after them."], "notes_on_the_results": {"doubts": ["The small cell's value is 50% higher, so the large one's may not have converged.", "In r²SCAN, PBEsol, RPBE and LAK the program warns that the defect's disturbance fills the supercell."]}}, {"defect": "a vacancy on the Al site", "the added resistivity in the dilute limit, in µΩ·cm per at.%, as a mean over directions": {"r²SCAN": 111.0, "PBEsol": 59.0, "RPBE": 60.9, "LAK": 197.0}, "the methods' range, as % of their mean": 129, "that resistivity from the small cell, in r²SCAN": {"relaxed": 129.0, "with the host's atoms left on their sites": 144.0}, "the relaxed defect, in r²SCAN": {"nearest atoms' distances from the empty site, Å (and those of their sites in the perfect crystal)": ["4 Li at 1.97 (2.75)"], "largest move of a host atom, Å": 0.78, "swelling of the crystal at a fixed number of sites, Å³, from the stress": -4.9}, "search": {"starts": 1}, "doubts": ["Some of these results are doubtful; see the notes after them."], "notes_on_the_results": {"doubts": ["The small cell's value is 16% higher, so the large one's may not have converged.", "A host atom has moved 0.78 Å from its site, so the name says only how the defect began, and the method is less reliable for it.", "Its r²SCAN energy of formation is about 0.3 eV lower than in the small cell, and so may not have converged.", "These values are the plain vacancy's, which is metastable. ", "In r²SCAN, PBEsol, RPBE and LAK the program warns that the defect's disturbance fills the supercell."]}}, {"defect": "Li on the Al site", "the added resistivity in the dilute limit, in µΩ·cm per at.%, as a mean over directions": {"r²SCAN": 63.0, "PBEsol": 34.3, "RPBE": 35.5, "LAK": 110.0}, "the methods' range, as % of their mean": 125, "that resistivity from the small cell, in r²SCAN": {"relaxed": 67.8, "with the host's atoms left on their sites": 71.8}, "the relaxed defect, in r²SCAN": {"nearest atoms' distances from it, Å (and those of their sites in the perfect crystal)": ["4 Li at 2.63 (2.75)", "4 Al at 2.75 (2.75)", "6 Li at 3.17 (3.17)"], "largest move of a host atom, Å": 0.12, "swelling of the crystal at a fixed number of sites, Å³, from the stress": -2.0, "Bader charge, e": 0.81, "host atoms' median Bader charges, e": {"Li": 0.85, "Al": -0.85}}, "search": {"starts": 1}}, {"defect": "Al on the Li site", "the added resistivity in the dilute limit, in µΩ·cm per at.%, as a mean over directions": {"r²SCAN": 16.1, "PBEsol": 10.9, "RPBE": 10.0, "LAK": 26.0}, "the methods' range, as % of their mean": 102, "that resistivity from the small cell, in r²SCAN": {"relaxed": 15.5, "with the host's atoms left on their sites": 13.5}, "the relaxed defect, in r²SCAN": {"nearest atoms' distances from it, Å (and those of their sites in the perfect crystal)": ["4 Al at 2.73 (2.75)", "4 Li at 2.76 (2.75)", "6 Al at 3.17 (3.17)"], "largest move of a host atom, Å": 0.02, "swelling of the crystal at a fixed number of sites, Å³, from the stress": 4.4, "Bader charge, e": -0.31, "host atoms' median Bader charges, e": {"Li": 0.85, "Al": -0.85}}, "search": {"starts": 1}}], "off its composition": "In r²SCAN, PBEsol and RPBE the cold crystal gains energy by forming two sorts of these defects together, at its exact composition, so the dilute model gives no energies or carriers of an excess there. The real crystal may be rich in them, or that may be the calculation's error.", "series": ["The resistivity of self-interstitials in conductors for wiring", "The resistivity of vacancies in conductors for wiring", "The resistivity of antisites in conductors for wiring"], "structures, in r²SCAN": {"crystal": {"primitive vectors, Å": [[0.0, 3.1721, 3.1721], [3.1721, 0.0, 3.1721], [3.1721, 3.1721, 0.0]], "atoms, Å": ["Li 1.5861 1.5861 1.5861", "Li 0 0 0", "Al 4.7582 4.7582 4.7582", "Al 3.1721 3.1721 3.1721"], "supercell, in primitive vectors": [[4, 0, 0], [0, 4, 0], [0, 0, 4]]}, "Li between the sites": {"place in the crystal, Å": [0.793, 0.793, 0.793], "nearest atoms, from there": ["Li 0 0 0", "Li 1.214 1.214 1.214", "Li -1.214 -1.214 -1.214", "Al -0.721 -0.721 2.402", "Al -0.721 2.402 -0.721", "Al -2.402 0.721 0.721", "Al 2.402 -0.721 -0.721", "Al 0.721 -2.402 0.721", "Al 0.721 0.721 -2.402", "Li 2.334 2.334 -0.858", "Li -2.334 -2.334 0.858", "Li 2.334 -0.858 2.334", "Li -2.334 0.858 -2.334", "Li -0.858 2.334 2.334", "Li 0.858 -2.334 -2.334", "Al 0.854 0.854 3.997", "Al 0.854 3.997 0.854", "Al -3.997 -0.854 -0.854", "Al 3.997 0.854 0.854", "Al -0.854 -3.997 -0.854", "Al -0.854 -0.854 -3.997", "Al 2.572 2.572 2.572", "Al -2.572 -2.572 -2.572"]}, "Al as an extra atom that has pushed Li off its site": {"place in the crystal, Å": [1.247, 1.192, 1.192], "nearest atoms, from there": ["Al 0 0 0", "Al 2.095 -1.181 -1.181", "Li -1.751 -1.981 -0.459", "Li -1.751 -0.459 -1.981", "Al -1.268 -1.272 2.057", "Al -1.268 2.057 -1.272", "Al -2.757 0.358 0.358", "Li 1.86 1.868 -1.073", "Li 1.86 -1.073 1.868", "Al 0.449 -2.784 0.379", "Al 0.449 0.379 -2.784", "Li -1.123 1.868 1.868", "Al 1.74 1.794 1.794", "Li 0.156 -2.553 -2.553", "Al 0.317 0.346 3.617", "Al 0.317 3.617 0.346", "Al 3.629 0.395 0.395", "Li -3.183 -3.076 0.743", "Li -3.183 0.743 -3.076", "Li 3.546 0.43 -2.779", "Li 3.546 -2.779 0.43", "Li -2.79 0.421 3.578", "Li -2.79 3.578 0.421", "Li 0.41 -2.771 3.601", "Li 0.41 3.601 -2.771", "Al -4.357 -1.199 -1.199"]}, "a vacancy on the Li site": {"place in the crystal, Å": [1.586, 1.586, 1.586], "nearest atoms, from there": ["Li -1.439 -1.439 -1.439", "Li 1.439 1.439 -1.439", "Li 1.439 -1.439 1.439", "Li -1.439 1.439 1.439", "Al 1.548 1.548 1.548", "Al -1.548 -1.548 1.548", "Al -1.548 1.548 -1.548", "Al 1.548 -1.548 -1.548", "Al 0 0 3.216", "Al 0 3.216 0", "Al -3.216 0 0", "Al 3.216 0 0", "Al 0 -3.216 0", "Al 0 0 -3.216", "Li 3.142 3.142 -0.009", "Li -3.142 -3.142 -0.009", "Li 3.142 -0.009 3.142", "Li 0.009 -3.142 3.142", "Li -3.142 -0.009 -3.142", "Li 0.009 3.142 -3.142", "Li -0.009 3.142 3.142", "Li -3.142 0.009 3.142", "Li -3.142 3.142 0.009", "Li -0.009 -3.142 -3.142", "Li 3.142 0.009 -3.142", "Li 3.142 -3.142 0.009"]}, "a vacancy on the Al site": {"place in the crystal, Å": [4.758, 4.758, 4.758], "nearest atoms, from there": ["Li 1.138 -1.138 -1.138", "Li -1.138 1.138 -1.138", "Li -1.138 -1.138 1.138", "Li 1.138 1.138 1.138", "Al -1.614 -1.614 -1.614", "Al 1.614 1.614 -1.614", "Al 1.614 -1.614 1.614", "Al -1.614 1.614 1.614", "Li 0 0 -3.256", "Li 0 -3.256 0", "Li 3.256 0 0", "Li -3.256 0 0", "Li 0 3.256 0", "Li 0 0 3.256", "Al 3.135 3.135 0.025", "Al -3.135 -3.135 0.025", "Al 3.135 0.025 3.135", "Al -0.025 -3.135 3.135", "Al -3.135 0.025 -3.135", "Al -0.025 3.135 -3.135", "Al 0.025 3.135 3.135", "Al -3.135 -0.025 3.135", "Al -3.135 3.135 -0.025", "Al 0.025 -3.135 -3.135", "Al 3.135 -0.025 -3.135", "Al 3.135 -3.135 -0.025"]}, "Li on the Al site": {"place in the crystal, Å": [4.758, 4.758, 4.758], "nearest atoms, from there": ["Li 0 0 0", "Li 1.518 -1.518 -1.518", "Li -1.518 1.518 -1.518", "Li -1.518 -1.518 1.518", "Li 1.518 1.518 1.518", "Al -1.588 -1.588 -1.588", "Al 1.588 1.588 -1.588", "Al 1.588 -1.588 1.588", "Al -1.588 1.588 1.588", "Li 0 0 -3.17", "Li 0 -3.17 0", "Li 3.17 0 0", "Li -3.17 0 0", "Li 0 3.17 0", "Li 0 0 3.17", "Al 3.164 3.164 -0.008", "Al -3.164 -3.164 -0.008", "Al 3.164 -0.008 3.164", "Al 0.008 -3.164 3.164", "Al -3.164 -0.008 -3.164", "Al 0.008 3.164 -3.164", "Al -0.008 3.164 3.164", "Al -3.164 0.008 3.164", "Al -3.164 3.164 0.008", "Al -0.008 -3.164 -3.164", "Al 3.164 0.008 -3.164", "Al 3.164 -3.164 0.008"]}, "Al on the Li site": {"place in the crystal, Å": [1.586, 1.586, 1.586], "nearest atoms, from there": ["Al 0 0 0", "Al 1.577 1.577 1.577", "Al -1.577 -1.577 1.577", "Al -1.577 1.577 -1.577", "Al 1.577 -1.577 -1.577", "Li -1.596 -1.596 -1.596", "Li 1.596 1.596 -1.596", "Li 1.596 -1.596 1.596", "Li -1.596 1.596 1.596", "Al 0 0 3.167", "Al 0 3.167 0", "Al -3.167 0 0", "Al 3.167 0 0", "Al 0 -3.167 0", "Al 0 0 -3.167", "Li 3.169 3.169 0.007", "Li -3.169 -3.169 0.007", "Li 3.169 0.007 3.169", "Li -0.007 -3.169 3.169", "Li -3.169 0.007 -3.169", "Li -0.007 3.169 -3.169", "Li 0.007 3.169 3.169", "Li -3.169 -0.007 3.169", "Li -3.169 3.169 -0.007", "Li 0.007 -3.169 -3.169", "Li 3.169 -0.007 -3.169", "Li 3.169 -3.169 -0.007"]}}, "run_times": ["r²SCAN relaxation of the perfect crystal (4 atoms): 9 s on 8 vCPUs (AMD EPYC).", "r²SCAN relaxations from several starts, without symmetry, in the DFT code, 8 runs (63 to 65 atoms): 125 to 598 s each on 16 vCPUs (AMD EPYC, Intel Xeon).", "r²SCAN relaxation, 9 runs (255 to 257 atoms): 55 to 589 s each on 16 vCPUs (AMD EPYC).", "r²SCAN search for lower electronic states in the DFT code, 6 runs (63 to 65 atoms): 44 to 112 s each on 16 vCPUs (AMD EPYC).", "PBEsol stresses of the perfect crystal, for its volume, in the DFT code (4 atoms): 9 s on 8 vCPUs (AMD EPYC).", "PBEsol search for lower electronic states in the DFT code, 6 runs (63 to 65 atoms): 37 to 64 s each on 16 vCPUs (AMD EPYC).", "RPBE stresses of the perfect crystal, for its volume, in the DFT code (4 atoms): 9 s on 8 vCPUs (AMD EPYC).", "RPBE search for lower electronic states in the DFT code, 6 runs (63 to 65 atoms): 38 to 93 s each on 16 vCPUs (AMD EPYC).", "r²SCAN residual resistivity in the DFT code, 16 runs (63 to 257 atoms): 48 to 1,126 s each on 16 vCPUs (AMD EPYC, Intel Xeon, Intel Xeon 6975P-C).", "PBEsol residual resistivity in the DFT code, 6 runs (255 to 257 atoms): 302 to 750 s each on 16 vCPUs (AMD EPYC, Intel Xeon 6975P-C).", "RPBE residual resistivity in the DFT code, 6 runs (255 to 257 atoms): 273 to 688 s each on 16 vCPUs (AMD EPYC).", "LAK stresses of the perfect crystal, for its volume, in the DFT code (4 atoms): 12 s on 8 vCPUs (Intel Xeon).", "LAK residual resistivity in the DFT code, 5 runs (255 to 257 atoms): 516 to 854 s each on 16 vCPUs (AMD EPYC).", "r²SCAN single point on the perfect supercell in the DFT code, 2 runs (64 to 256 atoms): 9 to 37 s each on 16 vCPUs (AMD EPYC).", "PBEsol single point on the perfect supercell in the DFT code (256 atoms): 21 s on 16 vCPUs (AMD EPYC).", "RPBE single point on the perfect supercell in the DFT code (256 atoms): 36 s on 16 vCPUs (AMD EPYC).", "r²SCAN stresses of the perfect crystal, for its volume, in the DFT code (4 atoms): 12 s on 8 vCPUs (Intel Xeon).", "LAK residual resistivity in the DFT code, in which at least one calculation stopped for want of memory: 84 s on 16 vCPUs (AMD EPYC).", "LAK residual resistivity in the DFT code (257 atoms): 45 s on one H100."]}